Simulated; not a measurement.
{"formula": "Na2CuScF7", "space_group": "Pnma", "property": "phonon spectrum", "method": {"name": "harmonic phonons by finite displacements in r²SCAN", "program": "The DFT code for the forces and phonopy 4.13 for the interpolation, with our own scripts for the force constants and sums", "known_error": "In our tests of r²SCAN on magnetic insulators, mostly with a U, the highest optical frequency at Γ, without any longitudinal shift, was typically 1% from the measured one and at worst 35% (17 crystals), and the entropy, which lacks the spins' part, up to 22% too low (4)."}, "notes": ["The force constants are from frozen waves at 8 distinct wavevectors, on a superlattice that is at least 14 Å across.", "The LO–TO splitting is from Born charges and ε∞ found by perturbation theory with PBEsol+U, on the crystal as relaxed in PBEsol+U, with a U of 7 eV on Cu, so the longitudinal modes and the highest frequency are less sure than the rest.", "The optical frequencies at Γ are without the shift of the longitudinal modes.", "The sums over the modes are given whether or not the crystal survives to each temperature, and leave out anharmonicity, thermal expansion and the spins' part.", "An instability between the calculated wavevectors could be missed, as could a weak one to a uniform strain.", "The Debye temperature is that of a Debye spectrum with the same mean frequency, and can lie far from the usual one, which rests on the sound waves.", "The dispersion's lines are in the reciprocal axes of the conventional cell, and run from Γ up to the wave that doubles the primitive cell. A point with * is interpolated, which is least sure for the lowest branches, and can make a real mode imaginary. At ζ = 0 the longitudinal modes have their shift for that direction. Only the lowest and the highest modes are listed, and … stands for the rest.", "Wavevectors q are in the reciprocal axes of the conventional cell.", "The remaining notes are on the crystal's structure and ground state.", "r²SCAN can choose the wrong magnetic order, or give one to a crystal that really has none."], "caution": "The crystal's structure or ground state is in some doubt; see the notes after the results.", "values": {"has_imaginary_modes": false, "highest_frequency_cm-1": 618, "optical_frequencies_at_gamma_cm-1": [62, 64, 68, 75, 79, 79, 88, 91, 93, 105, 109, 109, 109, 110, 115, 123, 123, 125, 127, 127, 130, 137, 140, 141, 142, 143, 145, 146, 149, 150, 154, 163, 164, 165, 165, 166, 166, 169, 170, 172, 177, 178, 183, 184, 184, 188, 189, 192, 194, 196, 204, 206, 206, 208, 211, 211, 213, 213, 216, 219, 219, 227, 230, 232, 233, 233, 237, 239, 240, 246, 256, 264, 265, 266, 267, 269, 269, 270, 271, 282, 284, 284, 286, 289, 289, 294, 298, 301, 306, 306, 312, 314, 317, 317, 322, 342, 347, 347, 356, 357, 373, 376, 376, 381, 385, 389, 401, 407, 416, 417, 418, 418, 419, 426, 451, 452, 471, 472, 485, 490, 512, 527, 529, 533, 545, 553, 572, 578, 582], "highest_longitudinal_frequency_at_gamma_cm-1": 618, "frequencies_at_zone_boundary_cm-1": {"q = (1/2, 0, 0)": [46, 46, 49, 49, 66, 66, 77, 77, 79, 79, 88, 88, 97, 97, 97, 97, 115, 115, 118, 118, 125, 125, 129, 129, 141, 141, 143, 143, 147, 147, 149, 149, 151, 151, 157, 157, 166, 166, 169, 169, 175, 175, 177, 177, 182, 182, 186, 186, 187, 187, 197, 197, 199, 199, 207, 207, 211, 211, 213, 213, 216, 216, 221, 221, 230, 230, 233, 233, 240, 240, 246, 246, 254, 254, 257, 257, 262, 262, 269, 269, 274, 274, 278, 278, 280, 280, 288, 288, 298, 298, 303, 303, 314, 314, 317, 317, 328, 328, 343, 343, 359, 359, 366, 366, 383, 383, 390, 390, 390, 390, 410, 410, 417, 417, 424, 424, 449, 449, 463, 463, 488, 488, 506, 506, 527, 527, 544, 544, 556, 556, 606, 606], "q = (0, 0, 1/2)": [50, 50, 63, 63, 64, 64, 71, 71, 83, 83, 87, 87, 97, 97, 107, 107, 115, 115, 118, 118, 123, 123, 127, 127, 137, 137, 146, 146, 148, 148, 150, 150, 159, 159, 170, 170, 172, 172, 172, 172, 173, 173, 177, 177, 185, 185, 189, 189, 191, 191, 197, 197, 197, 197, 203, 203, 208, 208, 212, 212, 216, 216, 221, 221, 228, 228, 230, 230, 243, 243, 245, 245, 252, 252, 257, 257, 268, 268, 269, 269, 273, 273, 281, 281, 284, 284, 291, 291, 299, 299, 300, 300, 306, 306, 315, 315, 317, 317, 343, 343, 352, 352, 359, 359, 376, 376, 390, 390, 393, 393, 410, 410, 414, 414, 419, 419, 461, 461, 468, 468, 488, 488, 520, 520, 527, 527, 544, 544, 557, 557, 587, 587], "q = (1/2, 0, 1/2)": [54, 54, 56, 56, 62, 62, 70, 70, 82, 82, 88, 88, 100, 100, 110, 110, 115, 115, 127, 127, 130, 130, 131, 131, 133, 133, 143, 143, 146, 146, 147, 147, 147, 147, 165, 165, 172, 172, 173, 173, 178, 178, 179, 179, 189, 189, 196, 196, 196, 196, 197, 197, 200, 200, 201, 201, 206, 206, 208, 208, 213, 213, 214, 214, 228, 228, 238, 238, 239, 239, 242, 242, 257, 257, 261, 261, 264, 264, 267, 267, 271, 271, 273, 273, 289, 289, 290, 290, 292, 292, 297, 297, 314, 314, 317, 317, 322, 322, 341, 341, 350, 350, 358, 358, 384, 384, 384, 384, 390, 390, 413, 413, 419, 419, 422, 422, 452, 452, 487, 487, 488, 488, 504, 504, 528, 528, 544, 544, 563, 563, 583, 583], "q = (0, 1/2, 1/2)": [55, 55, 55, 55, 63, 63, 77, 77, 86, 86, 95, 95, 108, 108, 111, 111, 113, 113, 118, 118, 124, 124, 134, 134, 137, 137, 144, 144, 149, 149, 152, 152, 158, 158, 161, 161, 170, 170, 171, 171, 182, 182, 184, 184, 189, 189, 192, 192, 196, 196, 197, 197, 199, 199, 207, 207, 211, 211, 213, 213, 219, 219, 222, 222, 228, 228, 229, 229, 239, 239, 247, 247, 254, 254, 259, 259, 264, 264, 268, 268, 269, 269, 278, 278, 282, 282, 283, 283, 289, 289, 305, 305, 317, 317, 318, 318, 333, 333, 336, 336, 345, 345, 347, 347, 368, 368, 373, 373, 406, 406, 411, 411, 416, 416, 427, 427, 446, 446, 465, 465, 475, 475, 524, 524, 535, 535, 543, 543, 566, 566, 582, 582], "q = (0, 1/2, 0)": [64, 64, 70, 70, 89, 89, 92, 92, 93, 93, 94, 94, 98, 98, 101, 101, 109, 109, 113, 113, 130, 130, 134, 134, 134, 134, 143, 143, 145, 145, 152, 152, 159, 159, 160, 160, 166, 166, 169, 169, 173, 173, 175, 175, 182, 182, 186, 186, 193, 193, 195, 195, 202, 202, 204, 204, 207, 207, 208, 208, 220, 220, 223, 223, 225, 225, 226, 226, 237, 237, 250, 250, 258, 258, 259, 259, 267, 267, 270, 270, 273, 273, 280, 280, 285, 285, 293, 293, 295, 295, 309, 309, 310, 310, 318, 318, 338, 338, 341, 341, 344, 344, 351, 351, 361, 361, 371, 371, 402, 402, 407, 407, 428, 428, 439, 439, 455, 455, 463, 463, 477, 477, 495, 495, 534, 534, 559, 559, 565, 565, 575, 575], "q = (1/2, 1/2, 1/2)": [64, 64, 64, 64, 75, 75, 75, 75, 93, 93, 93, 93, 104, 104, 104, 104, 111, 111, 111, 111, 131, 131, 131, 131, 137, 137, 137, 137, 152, 152, 152, 152, 162, 162, 162, 162, 167, 167, 167, 167, 177, 177, 177, 177, 190, 190, 190, 190, 200, 200, 200, 200, 206, 206, 206, 206, 210, 210, 210, 210, 222, 222, 222, 222, 230, 230, 230, 230, 236, 236, 236, 236, 254, 254, 254, 254, 268, 268, 268, 268, 276, 276, 276, 276, 285, 285, 285, 285, 302, 302, 302, 302, 314, 314, 314, 314, 332, 332, 332, 332, 348, 348, 348, 348, 369, 369, 369, 369, 405, 405, 405, 405, 422, 422, 422, 422, 456, 456, 456, 456, 502, 502, 502, 502, 540, 540, 540, 540, 573, 573, 573, 573], "q = (1/2, 1/2, 0)": [74, 74, 74, 74, 80, 80, 80, 80, 88, 88, 88, 88, 97, 97, 97, 97, 116, 116, 116, 116, 131, 131, 131, 131, 138, 138, 138, 138, 145, 145, 145, 145, 161, 161, 161, 161, 171, 171, 171, 171, 176, 176, 176, 176, 186, 186, 186, 186, 189, 189, 189, 189, 204, 204, 204, 204, 218, 218, 218, 218, 223, 223, 223, 223, 227, 227, 227, 227, 245, 245, 245, 245, 254, 254, 254, 254, 264, 264, 264, 264, 276, 276, 276, 276, 284, 284, 284, 284, 304, 304, 304, 304, 315, 315, 315, 315, 338, 338, 338, 338, 350, 350, 350, 350, 366, 366, 366, 366, 404, 404, 404, 404, 436, 436, 436, 436, 460, 460, 460, 460, 484, 484, 484, 484, 542, 542, 542, 542, 575, 575, 575, 575]}, "dispersion_cm-1": {"(ζ, 0, 0)": {"ζ = 0": [0, 0, 0, 62, 64, 68, 75, 79, 79, 88, 91, 93, 109, 109, 109, 110, 110, 116, "…", 545, 553, 578, 582, 618], "ζ = 1/4*": [24, 25, 44, 62, 63, 65, 69, 80, 80, 84, 84, 91, 100, 104, 106, 111, "…", 548, 551, 567, 594, 615], "ζ = 1/2": [46, 46, 49, 49, 66, 66, 77, 77, 79, 79, 88, 88, 97, 97, 97, 97, 115, 115, 118, 118, 125, 125, 129, 129, 141, 141, 143, 143, 147, 147, 149, 149, "…", 506, 506, 527, 527, 544, 544, 556, 556, 606, 606]}, "(0, ζ, 0)": {"ζ = 0": [0, 0, 0, 62, 64, 68, 75, 79, 80, 88, 91, 93, 105, 109, 109, 109, 110, 115, "…", 553, 570, 572, 578, 582], "ζ = 1/4*": [35, 37, 61, 68, 71, 82, 83, 87, 90, 93, 97, 98, 102, 102, 103, "…", 555, 555, 566, 570, 576, 579], "ζ = 1/2": [64, 64, 70, 70, 89, 89, 92, 92, 93, 93, 94, 94, 98, 98, 101, 101, 109, 109, 113, 113, 130, 130, 134, 134, 134, 134, 143, 143, 145, 145, "…", 495, 495, 534, 534, 559, 559, 565, 565, 575, 575]}, "(0, 0, ζ)": {"ζ = 0": [0, 0, 0, 62, 64, 68, 75, 79, 80, 88, 91, 93, 105, 109, 109, 109, 110, 115, "…", 545, 553, 572, 582, 603], "ζ = 1/4*": [33, 34, 51, 59, 68, 69, 76, 76, 79, 81, 83, 89, 90, 100, 110, "…", 548, 551, 571, 578, 599], "ζ = 1/2": [50, 50, 63, 63, 64, 64, 71, 71, 83, 83, 87, 87, 97, 97, 107, 107, 115, 115, 118, 118, 123, 123, 127, 127, 137, 137, 146, 146, 148, 148, "…", 520, 520, 527, 527, 544, 544, 557, 557, 587, 587]}}, "density_of_states": {"bin_width_cm-1": 40, "percent_of_modes": [0, 5, 9, 11, 14, 12, 11, 9, 6, 4, 5, 3, 3, 3, 3, 0]}, "mean_frequency_cm-1": 258, "mean_frequency_by_element_cm-1": {"Na": 183, "Cu": 221, "Sc": 298, "F": 278}, "debye_temperature_of_the_mean_frequency_K": 494, "widest_gap_cm-1": 0, "zero_point_energy_meV_per_atom": 47.9, "vibrational_free_energy_meV_per_atom": {"50 K": 48, "100 K": 46, "200 K": 33, "298 K": 12, "600 K": -95, "1000 K": -293}, "vibrational_entropy_J_per_K_mol_atoms": {"50 K": 1.7, "100 K": 6.7, "200 K": 17.0, "298 K": 25.1, "600 K": 41.1, "1000 K": 53.6}, "isochoric_heat_capacity_J_per_K_mol_atoms": {"50 K": 4.0, "100 K": 10.9, "200 K": 18.5, "298 K": 21.5, "600 K": 24.0, "1000 K": 24.6}, "isochoric_specific_heat_at_298_K_J_per_g_K": 0.823, "mean_on_site_force_constant_N_per_m": {"Na": 52, "Cu": 249, "Sc": 292, "F": 108}, "rms_displacement_along_one_axis_at_298_K_Å": {"Na": 0.13, "Cu": 0.088, "Sc": 0.085, "F": 0.121}, "rms_displacement_along_one_axis_at_0_K_Å": {"Na": 0.069, "Cu": 0.042, "Sc": 0.043, "F": 0.066}, "rms_displacement_by_axis_at_298_K_Å": {"Na": {"a": 0.129, "b": 0.121, "c": 0.138}, "Cu": {"a": 0.08, "b": 0.085, "c": 0.099}, "Sc": {"a": 0.08, "b": 0.085, "c": 0.088}, "F": {"a": 0.116, "b": 0.118, "c": 0.129}}}, "structure": {"cell": {"a": 10.191, "b": 7.183, "c": 7.534}, "sites": [["Na", "4a", 0, 0, 0], ["Na", "4c", 0.2396, 0.25, 0.28], ["Cu", "4b", 0, 0, 0.5], ["Sc", "4c", 0.2226, 0.25, 0.7541], ["F", "4c", 0.0794, 0.25, 0.5128], ["F", "4c", 0.1439, 0.25, 0.0049], ["F", "4c", 0.344, 0.25, 0.5456], ["F", "8d", 0.1247, 0.0003, 0.7379], ["F", "8d", 0.1395, 0.5578, 0.3475]], "relaxed_in": "r²SCAN", "starting_structure": "a measured one from the Crystallography Open Database"}, "ground_state": {"method": "r²SCAN", "program": "dft", "energy_above_hull_meV_per_atom": 13, "magnetic_order": "antiferromagnetic"}, "notes_on_the_results": {"notes": ["The zone's boundary is listed only where a wave doubles the cell. The softest mode there has 51% of its kinetic energy on F, 17% on Na, 16% on Cu and 16% on Sc, and moves the atoms mostly along b. F moves furthest.", "The spectrum has no gap wider than 6 cm⁻¹.", "The forces are those of its calculated antiferromagnetic order at 0 K.", "The remaining notes are on the crystal's structure and ground state.", "The crystal's relaxation moved far from the starting structure.", "Its volume ends 6% smaller than in the measured structure from which it began, which is beyond the usual error.", "Without a U, the gap in r²SCAN of a compound with moments on an open d shell can be several times too narrow."]}, "run_times": {"this_property": ["r²SCAN single point, 170 runs (spin-polarised): from 60 s (44 atoms, 64 k-points) to 8.5 min (88 atoms, 32 k-points) on 16 vCPUs, summing to 10 h.", "PBEsol+U single point, 3 runs (44 atoms, spin-polarised): from 17 s (24 k-points) to 58 s (72 k-points) on 16 vCPUs (Intel Xeon), summing to 1.7 min.", "PBEsol+U search for the lowest filling of the orbitals (44 atoms, 4 k-points, spin-polarised, light settings): 2.2 min on 4 vCPUs (Intel Xeon).", "PBEsol+U relaxation (44 atoms, 24 k-points, spin-polarised, 5 steps): 55 s on 16 vCPUs (Intel Xeon).", "PBEsol+U single point with band energies, 2 runs (44 atoms, 72 k-points, spin-polarised): 30 s (bands at 10 k-points) and 89 s (bands at 53 k-points) on 16 vCPUs (Intel Xeon).", "PBEsol+U DFPT permittivity and Born charges with their ground state (44 atoms, 24 k-points, further k-points of its own for the field's response, spin-polarised): 3.1 min on 16 vCPUs (Intel Xeon).", "phonopy, phonon spectrum and thermal properties from given force constants (44 atoms): 20 s on 4 vCPUs (Intel Xeon).", "phonopy, phonon density of states from given force constants (44 atoms): 4 s on 4 vCPUs (Intel Xeon).", "phonopy, phonon dispersion from given force constants (44 atoms): 3 s on 4 vCPUs (Intel Xeon).", "Together these used 169 vCPU-hours."]}}